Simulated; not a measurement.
{"formula": "CuFeS2", "space_group": "I-42d", "property": "the band gap in LAK, TASK, mTASK or HLE17, semilocal stand-ins for a hybrid", "method": {"name": "a meta-GGA made for gaps, starting from the crystal as relaxed in r²SCAN", "program": "VASP 6.6.1", "settings": {"functional": "TASK"}, "run_in": "TASK", "in_general": "Each meta-GGA is self-consistent on the ground state's structure and magnetic order, without spin–orbit coupling. In our tests against measured gaps, mean errors for s–p semiconductors and wide-gap insulators were: TASK +0.1 and −0.5 eV, mTASK +0.4 and +0.5, LAK −0.2 and −2.4, HLE17 −0.3 and −1.7, and r²SCAN −0.6 and −2.5. All were low for oxides with empty d shells, and TASK averaged −0.7 in oxides and fluorides. VASP gives the levels, and our own scripts find the band edges. Any check in GPAW calls Libxc through a wrapper of our own for LAK and HLE17, and makes some of its PAW files afresh."}, "values": {"band_gap_in_TASK_in_eV": 0.74, "excess_of_the_least_direct_gap_over_the_band_gap_in_TASK_in_eV": 0.22}, "structure": {"cell": {"a": 5.262, "c": 10.398}, "sites": [["Cu", "4a", 0, 0, 0], ["Fe", "4b", 0, 0, 0.5], ["S", "8d", 0.2548, 0.25, 0.125]], "relaxed_in": "r²SCAN", "starting_structure": "a measured one from the Crystallography Open Database"}, "notes_on_the_results": {"notes": ["Band gap in TASK, by VASP, on the structure and in the magnetic order that r²SCAN gave: 0.74 eV, indirect, from the zone-boundary point k = (0.5, 0.5, 0) to the zone-boundary point k = (0, 0, 1). The least direct gap is 0.96 eV, at the zone-boundary point k = (0.5, 0.5, 0). Here k is in the reciprocal axes of the conventional cell.", "Band gap in r²SCAN itself, by our DFT code in the ground state: 0.48 eV, indirect, from the zone-boundary point k = (0.5, 0.5, 0) to the zone-boundary point k = (0, 0, 1).", "Moments within atomic spheres in TASK: Fe 3.59 μB (r²SCAN has 3.36)."]}, "run_times": {"this_calculation": ["VASP, TASK ground state and band-edge search, including its r²SCAN start (8 atoms, 147 k-points, spin-polarised): 21 min on 16 vCPUs (AMD EPYC)."]}}